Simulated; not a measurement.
{"series": "The ions of WCl2X2, in the gas", "what_changes": "the ligand X", "about": "These values are gathered from the members' own records, and the series may have further members that aren't given here. A pair of members is compared in the methods that have both. The methods disagree on it if two put it in opposite orders, each by more than any stated margin, and it's otherwise too close to tell if one is within that margin. Signs are counted likewise. A percentage is null where the mean size is within the margin. Agreement between methods doesn't show that they're right.", "quantities": [{"quantity": "the vertical ionisation energy, in eV", "methods_and_checks": ["Single points in PySCF, in a triple-zeta basis with diffuse functions (quadruple zeta for CCSD(T)), on ωB97X-D3(BJ) structures, with a shared spin–orbit shift and, unless the value is vertical, zero-point energy. A member may never have been made. The check that follows covers only the members that are marked as within it. On 24 measured vertical ionisation energies of transition metals' compounds (d⁰ and d¹⁰ halides and oxides, metallocenes and two carbonyls), ωB97M-V is off by a mean of 0.22 eV (2.3%), which passes the limit of 5% that was set beforehand, as do its trends."], "members": [{"member": "WH2Cl2 (X = H)", "ωB97M-V": 8.55, "PBE0-D3(BJ)": 8.49, "r²SCAN-D4": 8.38, "B2GP-PLYP-D3(BJ)": 8.37, "CCSD(T)": 8.41}, {"member": "WF2Cl2 (X = F)", "ωB97M-V": 8.76, "PBE0-D3(BJ)": 8.65, "r²SCAN-D4": 8.42, "B2GP-PLYP-D3(BJ)": 8.5, "CCSD(T)": 8.59}, {"member": "WCl2Br2 (X = Br)", "ωB97M-V": 8.33, "PBE0-D3(BJ)": 8.14, "r²SCAN-D4": 7.97, "B2GP-PLYP-D3(BJ)": 7.92, "CCSD(T)": 8.08}], "agreement": {"margin": 0.05, "all methods": {"on_each_member's_sign": {"agree": 3, "disagree": 0}, "on_each_pair's_order": {"agree": 2, "disagree": 0, "too_close_to_tell": 1}}, "PBE0-D3(BJ) against ωB97M-V": {"on_each_member's_sign": {"agree": 3, "disagree": 0}, "on_each_pair's_order": {"agree": 3, "disagree": 0}, "mean_difference": -0.12, "mean_absolute_difference_as_percent_of_the_mean_size": 1.4, "mean_absolute_difference_in_changes_between_members_as_percent_of_their_mean_size": 30.2}, "r²SCAN-D4 against ωB97M-V": {"on_each_member's_sign": {"agree": 3, "disagree": 0}, "on_each_pair's_order": {"agree": 2, "disagree": 0, "too_close_to_tell": 1}, "mean_difference": -0.29, "mean_absolute_difference_as_percent_of_the_mean_size": 3.4, "mean_absolute_difference_in_changes_between_members_as_percent_of_their_mean_size": 44.2}, "B2GP-PLYP-D3(BJ) against ωB97M-V": {"on_each_member's_sign": {"agree": 3, "disagree": 0}, "on_each_pair's_order": {"agree": 3, "disagree": 0}, "mean_difference": -0.283, "mean_absolute_difference_as_percent_of_the_mean_size": 3.3, "mean_absolute_difference_in_changes_between_members_as_percent_of_their_mean_size": 53.5}, "CCSD(T) against ωB97M-V": {"on_each_member's_sign": {"agree": 3, "disagree": 0}, "on_each_pair's_order": {"agree": 3, "disagree": 0}, "mean_difference": -0.187, "mean_absolute_difference_as_percent_of_the_mean_size": 2.2, "mean_absolute_difference_in_changes_between_members_as_percent_of_their_mean_size": 25.6}}}, {"quantity": "the adiabatic ionisation energy, in eV", "methods_and_checks": ["Single points in PySCF, in a triple-zeta basis with diffuse functions (quadruple zeta for CCSD(T)), on ωB97X-D3(BJ) structures, with a shared spin–orbit shift and, unless the value is vertical, zero-point energy. A member may never have been made. Each ion has the lowest form that any start reached. Other isomers weren't searched for, and may lie lower. The check that follows covers only the members that are marked as within it. On 23 measured adiabatic ionisation energies of transition metals' compounds (small oxides, carbonyls, Cp compounds and three monofluorides), ωB97M-V is off by a mean of 0.22 eV (2.9%), which passes the limit of 5% that was set beforehand, as do its trends."], "members": [{"member": "WH2Cl2 (X = H)", "ωB97M-V": 8.24, "PBE0-D3(BJ)": 8.18, "r²SCAN-D4": 8.11, "B2GP-PLYP-D3(BJ)": 8.08, "CCSD(T)": 8.14}, {"member": "WF2Cl2 (X = F)", "ωB97M-V": 8.31, "PBE0-D3(BJ)": 8.17, "r²SCAN-D4": 7.99, "B2GP-PLYP-D3(BJ)": 8.11, "CCSD(T)": 8.22}, {"member": "WCl2Br2 (X = Br)", "ωB97M-V": 8.11, "PBE0-D3(BJ)": 7.92, "r²SCAN-D4": 7.79, "B2GP-PLYP-D3(BJ)": 7.77, "CCSD(T)": 7.95}], "agreement": {"margin": 0.05, "all methods": {"on_each_member's_sign": {"agree": 3, "disagree": 0}, "on_each_pair's_order": {"agree": 2, "disagree": 1}}, "PBE0-D3(BJ) against ωB97M-V": {"on_each_member's_sign": {"agree": 3, "disagree": 0}, "on_each_pair's_order": {"agree": 2, "disagree": 0, "too_close_to_tell": 1}, "mean_difference": -0.13, "mean_absolute_difference_as_percent_of_the_mean_size": 1.6, "mean_absolute_difference_in_changes_between_members_as_percent_of_their_mean_size": 65.0}, "r²SCAN-D4 against ωB97M-V": {"on_each_member's_sign": {"agree": 3, "disagree": 0}, "on_each_pair's_order": {"agree": 2, "disagree": 1}, "mean_difference": -0.257, "mean_absolute_difference_as_percent_of_the_mean_size": 3.1, "mean_absolute_difference_in_changes_between_members_as_percent_of_their_mean_size": 95.0}, "B2GP-PLYP-D3(BJ) against ωB97M-V": {"on_each_member's_sign": {"agree": 3, "disagree": 0}, "on_each_pair's_order": {"agree": 2, "disagree": 0, "too_close_to_tell": 1}, "mean_difference": -0.233, "mean_absolute_difference_as_percent_of_the_mean_size": 2.8, "mean_absolute_difference_in_changes_between_members_as_percent_of_their_mean_size": 90.0}, "CCSD(T) against ωB97M-V": {"on_each_member's_sign": {"agree": 3, "disagree": 0}, "on_each_pair's_order": {"agree": 3, "disagree": 0}, "mean_difference": -0.117, "mean_absolute_difference_as_percent_of_the_mean_size": 1.4, "mean_absolute_difference_in_changes_between_members_as_percent_of_their_mean_size": 35.0}}}, {"quantity": "the adiabatic electron affinity, in eV", "methods_and_checks": ["Single points in PySCF, in a triple-zeta basis with diffuse functions (quadruple zeta for CCSD(T)), on ωB97X-D3(BJ) structures, with a shared spin–orbit shift and, unless the value is vertical, zero-point energy. A member may never have been made. Each ion has the lowest form that any start reached. Other isomers weren't searched for, and may lie lower. The check that follows covers only the members that are marked as within it. On 36 measured adiabatic electron affinities of transition metals' compounds (mostly oxides and carbonyls, with only two halides), ωB97M-V is off by a mean of 0.20 eV (9.8%), which passes the limit of 12% that was set beforehand, as do its trends."], "members": [{"member": "WH2Cl2 (X = H)", "ωB97M-V": 1.82, "PBE0-D3(BJ)": 1.75, "r²SCAN-D4": 1.67, "B2GP-PLYP-D3(BJ)": 1.7, "CCSD(T)": 1.83}, {"member": "WF2Cl2 (X = F)", "ωB97M-V": 2.61, "PBE0-D3(BJ)": 2.34, "r²SCAN-D4": 2.33, "B2GP-PLYP-D3(BJ)": 2.53, "CCSD(T)": 2.67}, {"member": "WCl2Br2 (X = Br)", "ωB97M-V": 2.39, "PBE0-D3(BJ)": 2.2, "r²SCAN-D4": 2.03, "B2GP-PLYP-D3(BJ)": 2.14, "CCSD(T)": 2.33}], "agreement": {"margin": 0.05, "all methods": {"on_each_member's_sign": {"agree": 3, "disagree": 0}, "on_each_pair's_order": {"agree": 3, "disagree": 0}}, "PBE0-D3(BJ) against ωB97M-V": {"on_each_member's_sign": {"agree": 3, "disagree": 0}, "on_each_pair's_order": {"agree": 3, "disagree": 0}, "mean_difference": -0.177, "mean_absolute_difference_as_percent_of_the_mean_size": 7.8, "mean_absolute_difference_in_changes_between_members_as_percent_of_their_mean_size": 25.3}, "r²SCAN-D4 against ωB97M-V": {"on_each_member's_sign": {"agree": 3, "disagree": 0}, "on_each_pair's_order": {"agree": 3, "disagree": 0}, "mean_difference": -0.263, "mean_absolute_difference_as_percent_of_the_mean_size": 11.6, "mean_absolute_difference_in_changes_between_members_as_percent_of_their_mean_size": 26.6}, "B2GP-PLYP-D3(BJ) against ωB97M-V": {"on_each_member's_sign": {"agree": 3, "disagree": 0}, "on_each_pair's_order": {"agree": 3, "disagree": 0}, "mean_difference": -0.15, "mean_absolute_difference_as_percent_of_the_mean_size": 6.6, "mean_absolute_difference_in_changes_between_members_as_percent_of_their_mean_size": 21.5}, "CCSD(T) against ωB97M-V": {"on_each_member's_sign": {"agree": 3, "disagree": 0}, "on_each_pair's_order": {"agree": 3, "disagree": 0}, "mean_difference": 0.00333, "mean_absolute_difference_as_percent_of_the_mean_size": 1.9, "mean_absolute_difference_in_changes_between_members_as_percent_of_their_mean_size": 15.2}}}, {"quantity": "the peak of the total cross section for ionisation by electrons, in Å²", "methods_and_checks": ["The binary-encounter-Bethe (BEB) model, on PySCF's Hartree–Fock orbitals with its threshold moved to DFT's ionisation energy, or on G₀W₀'s levels from ωB97X-D3(BJ). Both have core potentials beyond Ne. On 1 measured peak cross section of a transition metal's compound, BEB on Hartree–Fock's levels is off by 0.30 Å² (2.0%), but that is too few to judge."], "members": [{"member": "WH2Cl2 (X = H)", "BEB on Hartree–Fock's levels": 11.4, "BEB on G₀W₀'s levels": 13.1}, {"member": "WF2Cl2 (X = F)", "BEB on Hartree–Fock's levels": 11.7, "BEB on G₀W₀'s levels": 13.6}, {"member": "WCl2Br2 (X = Br)", "BEB on Hartree–Fock's levels": 17.7, "BEB on G₀W₀'s levels": 20.4}], "agreement": {"BEB on G₀W₀'s levels against BEB on Hartree–Fock's levels": {"on_each_member's_sign": {"agree": 3, "disagree": 0}, "on_each_pair's_order": {"agree": 3, "disagree": 0}, "mean_difference": 2.1, "mean_absolute_difference_as_percent_of_the_mean_size": 15.4, "mean_absolute_difference_in_changes_between_members_as_percent_of_their_mean_size": 15.9}}}, {"quantity": "the mean static electronic polarisability, in Å³", "methods_and_checks": ["ωB97M-V without its VV10 term, in PySCF, with all electrons in x2c-TZVPPall and diffuse functions. The polarisability is the electronic part alone, from the dipole in small static fields. The check that follows covers only the members that are marked as within it. On 16 measured polarisabilities (of hydrides, halides, three metallocenes and OsO4), ωB97M-V is off by a mean of 0.31 Å³ (3.6%), which passes the limit of 6% that was set beforehand, as do its trends."], "members": [{"member": "WH2Cl2 (X = H)", "ωB97M-V": 10.9}, {"member": "WF2Cl2 (X = F)", "ωB97M-V": 10.3}, {"member": "WCl2Br2 (X = Br)", "ωB97M-V": 17.7}]}]}